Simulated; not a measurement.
{"formula": "AcGaAlH", "space_group": "P3m1", "property": "orbital make-up of the electronic states", "method": {"name": "r²SCAN, with Löwdin's projections of the states", "program": "our DFT code", "known_error": "In our tests on 61 crystals, our DFT code and VASP agreed within 0.05 eV on a centre and 1 point on a share nine times in ten, but another choice of orbitals often changes a share by 10 to 60% of itself, and typically moves a centre by 0.1 eV, or by 0.3 for an early metal's d and 0.7 for a metal's p."}, "notes": ["Our DFT code projects the states on free atoms' orbitals, made orthogonal by Löwdin's method, and our own script averages over energy, so counts and shares are approximate.", "A shell's centre is the mean energy of the middle 80% of its filled states, over all its element's atoms, and its marks are the means around their 10% and 90% points. Its count includes its share of the bonds, so a formally empty shell has one too.", "Energies are from the valence-band top, and states are counted down to −12 eV, or −17 for Ac 6d, Ga 4s, Ga 4p and Al 3p. A shell may have gaps between its marks, so its centre is a mean and needn't be a level. Weight in a distant band can pull a mark far out, and the centre too.", "The shares of the highest filled and the lowest empty state are means over any states that are degenerate with them. Those within 0.3 eV can differ, since a flatter band nearby can outweigh that state.", "The rest of the states lies in shells that aren't named, such as most elements' outer s, or in no orbital, as between the atoms. Most metals' empty p shells aren't projected on, so their neighbours' counts and shares take in part of that weight.", "The d shell of Ac is wide enough to take in part of the neighbours' states, so its weight in the filled states can be too high.", "The f shell of Ac is empty in the free atom, so its count is mixed in from other states, and its weight in the filled states depends much on the projection.", "r²SCAN puts the empty f levels of Ac too low, so their share of the lowest empty states can be too high.", "The values leave out spin–orbit coupling."], "caution": "The crystal's structure or ground state is in some doubt; see the notes after the results.", "structure": {"cell": {"a": 4.402, "c": 4.746}, "sites": [["Ac", "1a", 0, 0, 0], ["Ga", "1b", "1/3", "2/3", 0.4674], ["Al", "1c", "2/3", "1/3", 0.5178], ["H", "1c", "2/3", "1/3", 0.8989]], "relaxed_in": "r²SCAN", "starting_structure": "a calculated one from the Alexandria database"}, "values": {"filled_shells": {"Ac 6d": {"electrons_per_atom": 2.1, "centre_eV": -2.9, "lower_mark_eV": -7.2, "upper_mark_eV": -0.7}, "Ac 5f": {"electrons_per_atom": 0.4, "centre_eV": -2.99, "lower_mark_eV": -6.5, "upper_mark_eV": -0.7}, "Ga 4s": {"electrons_per_atom": 1.0, "centre_eV": -6.67, "lower_mark_eV": -8.4, "upper_mark_eV": -4.2}, "Ga 4p": {"electrons_per_atom": 2.4, "centre_eV": -2.09, "lower_mark_eV": -7.4, "upper_mark_eV": -0.7}, "Al 3p": {"electrons_per_atom": 1.9, "centre_eV": -3.62, "lower_mark_eV": -9.5, "upper_mark_eV": -1.0}, "H 1s": {"electrons_per_atom": 1.0, "centre_eV": -5.32, "lower_mark_eV": -7.5, "upper_mark_eV": -2.4}}, "shares_within_0.3_eV_of_the_valence_band_top_percent": {"Ga 4p": 46, "Al 3p": 18, "Ac 6d": 13, "Ac 5f": 13, "H 1s": 6, "the rest": 3}, "shares_within_0.3_eV_of_the_conduction_band_bottom_percent": {"Ac 6d": 43, "Al 3p": 21, "Ac 5f": 12, "Ga 4p": 10, "H 1s": 4, "Ga 4s": 2, "the rest": 7}, "shares_of_the_highest_filled_state_percent": {"Ga 4p": 54, "Al 3p": 27, "Ac 5f": 15, "Ac 6d": 3, "the rest": 1}, "shares_of_the_lowest_empty_state_percent": {"Ac 6d": 50, "Al 3p": 25, "Ac 5f": 10, "H 1s": 7, "Ga 4p": 3, "the rest": 5}}, "ground_state": {"method": "r²SCAN", "program": "our DFT code", "energy_above_hull_meV_per_atom": 0, "magnetic_order": "none"}, "notes_on_the_results": {"notes": ["The remaining notes are on the crystal's structure and ground state.", "In r²SCAN, a gap as narrow as this crystal's is often half the real one, or less."]}, "run_times": {"this_property": ["Our DFT code, r²SCAN single point with density of states (4 atoms, 384 k-points, 2,700-point k-mesh for the density of states): 19 s on 4 vCPUs (AMD EPYC)."]}}